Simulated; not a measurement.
{"formula": "K2SeS2O6", "space_group": "P2_1/c", "property": "effective masses", "method": {"name": "r²SCAN without spin–orbit coupling or phonons, as the bare bands' conductivity masses, averaged over each edge's carriers at 300 K", "program": "The DFT code and BoltzTraP2 26.3.1"}, "notes": ["A carrier's mass is the harmonic mean over directions.", "The distance to the next band is the least at one k-point, among the states within 0.1 eV of the edge.", "A density-of-states mass gives the effective density of states at 300 K, and can lie under the conductivity mass where a band isn't parabolic.", "Values are capped at 50 mₑ. A heavier mass is only rough, and the interpolation's noise can make it far too light.", "Coordinates of k are in the reciprocal axes of the conventional cell.", "The remaining notes are on the crystal's structure and ground state.", "The gap in r²SCAN is typically 20 to 30% too narrow, by our tests."], "caution": "Some of these results are doubtful; see the notes after them.", "values": {"electron_mass_mₑ": 12, "electron_masses_by_direction_mₑ": {"at 20° from c": 7.3, "along b": 13, "at 20° from the normal to the bc plane": 24}, "electron_density_of_states_mass_mₑ": 7.5, "effective_density_of_conduction_states_at_300_K_per_cm3": 5.2e+20, "conduction_bottom_at": "zone-boundary point k = (0.5, 0, 0)", "distance_to_the_next_conduction_band_eV": 0.0, "hole_mass_mₑ": 11, "hole_masses_by_direction_mₑ": {"along b": 4.2, "at 8° from a": 49, "at 8° from the normal to the ab plane": "over 50"}, "hole_density_of_states_mass_mₑ": 9.9, "effective_density_of_valence_states_at_300_K_per_cm3": 7.8e+20, "valence_top_at": "zone-boundary point k = (0.5, 0, 0)", "distance_to_the_next_valence_band_eV": 0.0}, "structure": {"cell": {"a": 9.602, "b": 5.985, "c": 15.143, "beta": 110.14}, "sites": [["K", "4e", 0.0522, 0.2201, 0.1846], ["K", "4e", 0.2765, 0.2286, 0.9699], ["Se", "4e", 0.3686, 0.6686, 0.6991], ["S", "4e", 0.1523, 0.7104, 0.0893], ["S", "4e", 0.3061, 0.7413, 0.8286], ["O", "4e", 0.0345, 0.7293, 0.6254], ["O", "4e", 0.1521, 0.6638, 0.5069], ["O", "4e", 0.1663, 0.0302, 0.58], ["O", "4e", 0.2093, 0.5563, 0.8337], ["O", "4e", 0.2286, 0.5439, 0.3128], ["O", "4e", 0.4478, 0.7429, 0.9051]], "relaxed_in": "r²SCAN", "starting_structure": "a measured one from the Crystallography Open Database"}, "ground_state": {"method": "r²SCAN", "program": "dft", "energy_above_hull_meV_per_atom": 57, "magnetic_order": "none"}, "notes_on_the_results": {"notes": ["Holes, whose edge lies at the zone-boundary point k = (0.5, 0, 0): 4.19 mₑ along b, 49.2 at 8° from a and 93 at 8° from the normal to the ab plane, with a harmonic mean of 11.1. Their density-of-states mass, with all bands and valleys, is 9.91 mₑ. At the edge's own wavevector, the next band lies 0.02 eV lower. Among the states within 0.1 eV of the edge, that vertical distance falls to zero."], "on_the_method": {"known_error": "We have no test on bands as narrow as its electrons' and holes', whose masses depend strongly on the functional, and whose real carriers often hop as small polarons."}}, "run_times": {"this_property": ["r²SCAN single point with band energies, 5 runs (44 atoms, 12 k-points): from 24 s (bands at 25 k-points) to 2.2 min (bands at 320 k-points) on 16 vCPUs (AMD EPYC), summing to 7.0 min.", "BoltzTraP2, band interpolation and Boltzmann transport (44 atoms, 9 bands, 240 irreducible k-points): 6 s on 4 vCPUs (Intel Xeon).", "Together these used 1.9 vCPU-hours."]}}